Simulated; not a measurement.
{"formula": "Ni2HfGa", "space_group": "Fm-3m", "property": "relaxed structure and ground state", "method": {"name": "r²SCAN+rVV10", "program": "dft", "spin_orbit_shift_from": {"band gap": "r²SCAN+rVV10+SOC", "formation energy": "r²SCAN+rVV10+SOC"}, "in_general": "The crystal is relaxed with density functional theory in a plane-wave PAW code, using r²SCAN+rVV10, with spin. That is r²SCAN, a meta-GGA functional, with the nonlocal rVV10 term for dispersion forces. DFT starts from a learned potential's guess (PET-MAD or PET-OMat) where that lies near the starting structure, and from the starting structure too where the guess goes far. A few collinear magnetic orders are tried wherever a moment survives, and the relaxation keeps the starting symmetry unless such an order lowers it. All this is at 0 K, for perfectly ordered crystals, without zero-point energy, spin–orbit coupling or a Hubbard U.", "caveats": ["In tests, the formation energies of hafnium's oxides and nitrides differed by up to 0.07 eV per atom between programs that used the same functional."]}, "values": {"volume_Å3_per_atom": 13.52, "density_g_per_cm3": 11.22, "formation_energy_eV_per_atom": -0.567, "cohesive_energy_eV_per_atom": 5.45, "band_gap_eV": 0.0, "formation_energy_with_spin_orbit_eV_per_atom": -0.57, "band_gap_with_spin_orbit_eV": 0.0, "magnetic_order": "none"}, "structure": {"cell": {"a": 6.003}, "sites": [["Ni", "8c", 0.25, 0.25, 0.25], ["Hf", "4a", 0, 0, 0], ["Ga", "4b", 0.5, 0.5, 0.5]], "relaxed_in": "r²SCAN+rVV10", "starting_structure": "a measured one from the Crystallography Open Database", "before_relaxation": {"space_group": "Fm-3m", "cell": {"a": 6.045}, "sites": [["Ni", "8c", 0.25, 0.25, 0.25], ["Hf", "4a", 0, 0, 0], ["Ga", "4b", 0.5, 0.5, 0.5]]}}, "measured": ["Measured at an unlisted temperature: a = 6.045 Å (Materials Letters 1, 90, 1983; COD 1523077). The relaxed volume is 2.1% smaller."], "notes_on_the_results": {"notes": ["Relaxed Ni₂HfGa: space group Fm-3m, 4 atoms in the primitive cell, 13.52 Å³ per atom, 11.22 g/cm³", "Neighbours: Ni has 4 Ga at 2.60 Å, 4 Hf at 2.60 Å and 6 Ni at 3.00 Å. Hf has 8 Ni at 2.60 Å and 6 Ga at 3.00 Å. Ga has 8 Ni at 2.60 Å and 6 Hf at 3.00 Å.", "Formation energy: −0.567 eV per atom, from ferromagnetic fcc Ni (space group Fm-3m), hcp Hf (space group P6_3/mmc) and α-Ga (space group Cmce).", "Magnetism: no moments. No lower state came from starting with parallel or opposed spins.", "Band gap (r²SCAN+rVV10): none, so it is a metal. The density of states at the Fermi level, averaged over about 0.1 eV, is 0.68 per eV per atom.", "In r²SCAN+rVV10 it is a metal with spin–orbit coupling and without it. The coupling lowers the density of states at the Fermi level by 0.02 per eV per atom, to 0.66.", "In r²SCAN+rVV10 the coupling lowers the formation energy by 0.003 eV per atom, to −0.570."]}, "run_times": {"this_calculation": ["r²SCAN+rVV10 single point, 15 runs: from 6 s (4 atoms, 9×9×9 k-mesh, light settings) to 31 s (8 atoms, 432 k-points, spin-polarised, light settings) on 4 vCPUs, summing to 3.4 min.", "r²SCAN+rVV10 single point (8 atoms, 432 k-points, spin-polarised, light settings): 8 s on 16 vCPUs (AMD EPYC).", "r²SCAN+rVV10 relaxation (4 atoms, 9×9×9 k-mesh, 5 steps): 7 s on 4 vCPUs (Intel Xeon).", "r²SCAN+rVV10 relaxation (4 atoms, 16×16×16 k-mesh, 4 steps): 12 s on 16 vCPUs (AMD EPYC).", "r²SCAN+rVV10 single point with band energies (4 atoms, 9×9×9 k-mesh, bands at 145 k-points): 14 s on 4 vCPUs (Intel Xeon).", "r²SCAN+rVV10 single point with density of states (4 atoms, 14×14×14 k-mesh): 15 s on 4 vCPUs (Intel Xeon).", "r²SCAN+rVV10+SOC single point with density of states (4 atoms, 14×14×14 k-mesh): 14 s on 16 vCPUs (Intel Xeon).", "Together these used 25 vCPU-minutes."]}}